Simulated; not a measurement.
{"formula": "Ca2CuZn2P3", "space_group": "P6_3/mmc", "property": "point defect", "of": {"defect": "P vacancy", "site": ["P", "4f", "1/3", "2/3", 0.0749]}, "method": {"name": "HSE06 supercell at one k-point, with the atoms held where r²SCAN left them after a search in PBEsol, and corrected for its size", "program": "VASP 6.6.1, with our DFT code for the band gap and the permittivities, and pydefect 0.10.1 for the correction", "known_error": "Seven anion vacancies' levels were 0.5 eV from measured ones on average."}, "notes": ["Charges from +3 to −1 were calculated, in a supercell of 112 atoms whose images lie 10.6 Å apart. There, at one mean-value k-point, away from Γ, VASP relaxed eleven defect structures with PBEsol, and then, with r²SCAN, the best at each charge that the defect held. A relaxation stops, often at its first step in the second functional, once it is predicted to gain under 4 meV more in the first or 8 meV in the second, and that gain is counted. One that runs out of steps may have up to 50 meV left. The size correction (after Kumagai and Oba) uses a static permittivity of 16 to 20 by axis. Of two sites it is on the one that is lowest at a charge of +3, by 1.00 eV in PBEsol. Its other charges were started only there, and on another site its levels may differ."], "caution": "Some of these results are doubtful; see the notes after them.", "values": {"host_band_gap_eV": 0.88}, "structure": {"cell": {"a": 4.015, "c": 21.465}, "sites": [["Ca", "4e", 0, 0, 0.1586], ["Cu", "2c", "1/3", "2/3", 0.25], ["Zn", "4f", "1/3", "2/3", 0.5424], ["P", "2d", "1/3", "2/3", 0.75], ["P", "4f", "1/3", "2/3", 0.0749]], "relaxed_in": "r²SCAN", "starting_structure": "a measured one from the Crystallography Open Database"}, "ground_state": {"method": "r²SCAN", "program": "our DFT code", "energy_above_hull_meV_per_atom": 0, "magnetic_order": "none"}, "notes_on_the_results": {"notes": ["VASP then ran HSE06 on four of the defect's structures and on the perfect cell, with the atoms held. Those are the states that were stable in r²SCAN or might become so, and the hybrid hasn't tested any other charge. The valence-band top is the perfect cell's highest level, moved by r²SCAN's step from its k-point to the true top, and the gap of 0.9 eV is HSE06's by our DFT code.", "As the Fermi level rises through the gap, the defect's charge seems to go from +1 to 0, then −1. (+1/0) isn't settled: at a charge of 0, the study in r²SCAN, with self-interaction taken out, traps its electron, and the hybrid binds it less than that study does, and by under 0.6 eV if at all, on a structure from that study. Whatever that state's energy, the charges +1 and −1 cross 0.75 eV above the valence-band top and 0.13 eV below the conduction-band bottom, so the donor level is at least that deep. (0/−1) isn't settled: at a charge of 0, the study in r²SCAN, with self-interaction taken out, traps its electron, and the hybrid binds it less than that study does, and by under 0.6 eV if at all, on a structure from that study. The charge of −1 may not be stable at all, since the state at a charge of 0 may lie lower.", "Counting from the valence-band top, the study from r²SCAN's energies, in the same gap, has (+1/0) at 0.50 eV; (0/−1) unsettled at 0.79 eV. That study's energy at a charge of 0 isn't plain r²SCAN's, whose self-interaction tends to spread a carrier. The trapped electron's energy is taken from its orbital, as calculated in the same structure without that carrier. Not all of that study's levels are settled.", "At a charge of +1, its 4 nearest Zn (at first 2.42 to 2.52 Å away) move by up to 0.3 Å inwards, and its 3 nearest Ca (at first 2.93 Å away) move about 0.1 Å outwards. At a charge of −1, its 4 nearest Zn (at first 2.42 to 2.52 Å away) move by 0.1 to 0.3 Å inwards, and its 3 nearest Ca (at first 2.93 Å away) move about 0.05 Å inwards.", "With self-interaction taken out, the study in r²SCAN traps an electron 0.38 eV from the conduction-band bottom, at a charge of 0. Methods can differ by half an eV or more on such a carrier, even on one structure.", "These further numbers aren't settled. A state at a charge of 0 isn't counted, since a carrier is bound less than in r²SCAN with its self-interaction taken out. If it is counted, then by HSE06's own states, at +1, 0 and −1, (+1/0) lies 0.25 eV below the conduction-band bottom, and (0/−1) lies 0.01 eV below the conduction-band bottom.", "The remaining notes are on the crystal's structure and ground state.", "In r²SCAN, a gap as narrow as this crystal's is often half the real one, or less."]}, "run_times": {"this_property": ["Our DFT code, r²SCAN single point (16 atoms, 72 k-points): 12 s on 4 vCPUs (AMD EPYC).", "Our DFT code, HSE06 single point with band energies (16 atoms, 98 k-points, bands at 1 k-point): 2.2 min on 16 vCPUs (AMD EPYC).", "Our DFT code, r²SCAN single point with band energies (16 atoms, 98 k-points, bands at 4 k-points): 12 s on 4 vCPUs (AMD EPYC).", "Our DFT code, r²SCAN DFPT Γ-point phonons, permittivity and Born charges with their ground state (16 atoms, 162 k-points, further k-points of its own for the field's response): 1.8 min on 16 vCPUs (AMD EPYC).", "pydefect, finite-size charge corrections, 18 runs: 2 to 5 s each on 4 vCPUs, summing to 55 s.", "Its runs, timed or not, include those on the perfect crystal, and the semilocal search for the defect's structures."]}}